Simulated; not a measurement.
{"material": "amorphous Mg₀.₈Y₀.₂O₁.₁ on GaN", "family": "amorphous insulators on GaN and silicon carbide", "design": {"channel": "GaN", "host": "Mg", "guest": "Y", "share": 0.2, "nitrogen": 0}, "what": "one cell of amorphous Mg₀.₈Y₀.₂O₁.₁", "formula": "Mg48Y12O66", "method": "Quenched from the melt with the learned potential PET-MAD, which also gave the vibrations, and relaxed with its cell in r²SCAN (our DFT code). The gap with vibrations is from one snapshot, so its difference from the gap at rest is noisy. A gap is at Γ. It passes over one filled level for every 20 anions, and up to as many empty ones that are spread over fewer than ten atoms. The optical permittivity is from r²SCAN in VASP.", "check_against_measurements": {"summary": "Barriers for holes were compared with 18 photoemission values from three groups, mostly of simple oxides on GaN. A change of insulator within one group's values was 0.63 eV off, against 1.03 eV for predicting no change, but among the metal oxides alone it was hardly better than predicting no change. Barriers for electrons failed the same check (1.6 eV off, no better than no change), and oxynitrides, the interface's own dipole and the other properties are unchecked.", "properties": {"barrier for holes": {"bar": "missed, with an error in a change of 0.63 eV, where 0.5 was allowed and predicting no change gives 1.03", "least_change_taken_as_resolved": "0.65 eV"}}, "failed": {"barrier for electrons": "an error in a change of 1.63 eV, against a bar of 0.50 and 1.60 for predicting no change"}}, "caveats": ["The hybrid's gaps of these glasses can miss those of real films by about 2 eV either way. Silica's is 9.9 eV against a measured 8.9 (Afanas'ev and Stesmans, 2000), and MgO's barriers on GaN are 2.3 eV for holes and 0.1 for electrons, against a measured 1.2 and 2.8 (Supardan and colleagues, 2019)."], "caution": "Some of these results are doubtful; see the notes after them.", "quench_ps": 14.1, "partly_crystallised": false, "density_g_cm3": 3.463, "optical_permittivity_zz": 3.119, "gap_ev": {"r2scan": 3.592, "hse06": 4.532, "dielectric_dependent_pbe0": 5.91, "dielectric_dependent_pbe0_with_vibrations": 5.668}, "cations": {"Mg": {"anions_around": 4.458, "median_bond_angstrom": 2.009}, "Y": {"anions_around": 6.083, "median_bond_angstrom": 2.287}}, "largest_force_left_ev_angstrom": 0.008, "structure_from_learned_potential": {"lattice_angstrom": [[11.618, 0.0, 0.0], [0.0, 11.618, 0.0], [0.0, 0.0, 11.618]], "sites_fractional": [["Y", 0.4609, 0.274, 0.7526], ["O", 0.2668, 0.2342, 0.6537], ["Mg", 0.6637, 0.3213, 0.2549], ["O", 0.9043, 0.1016, 0.2551], ["Mg", 0.5882, 0.792, 0.6484], ["Mg", 0.3571, 0.3005, 0.0593], ["Y", 0.6079, 0.4042, 0.9793], ["Mg", 0.1553, 0.6772, 0.7384], ["Mg", 0.665, 0.9344, 0.1345], ["O", 0.0161, 0.7282, 0.6324], ["O", 0.2816, 0.8239, 0.4619], ["O", 0.7722, 0.7774, 0.7175], ["Mg", 0.9193, 0.2249, 0.5943], ["Mg", 0.4068, 0.2741, 0.4018], ["O", 0.1161, 0.32, 0.9252], ["Mg", 0.2251, 0.727, 0.9582], ["O", 0.4404, 0.7218, 0.1298], ["Y", 0.4777, 0.8381, 0.9831], ["O", 0.4558, 0.9368, 0.6158], ["Mg", 0.8166, 0.4353, 0.5127], ["O", 0.6721, 0.0874, 0.8387], ["O", 0.83, 0.3293, 0.2132], ["O", 0.1637, 0.036, 0.525], ["Mg", 0.1496, 0.2418, 0.7767], ["O", 0.6572, 0.7783, 0.0521], ["O", 0.8032, 0.9956, 0.0591], ["Mg", 0.9468, 0.3211, 0.8708], ["O", 0.8465, 0.7017, 0.4187], ["O", 0.0583, 0.9696, 0.0375], ["O", 0.7552, 0.5714, 0.1596], ["O", 0.3378, 0.9393, 0.2417], ["Mg", 0.1163, 0.9252, 0.8407], ["Mg", 0.8364, 0.0578, 0.8835], ["O", 0.473, 0.2773, 0.9444], ["O", 0.6383, 0.3422, 0.7887], ["O", 0.3771, 0.2863, 0.23], ["Mg", 0.2393, 0.6662, 0.431], ["Mg", 0.9537, 0.847, 0.979], ["O", 0.0938, 0.9464, 0.2942], ["O", 0.5649, 0.1689, 0.6197], ["O", 0.2129, 0.863, 0.6997], ["O", 0.275, 0.4452, 0.0323], ["Mg", 0.9732, 0.8115, 0.341], ["O", 0.5232, 0.0067, 0.0605], ["Mg", 0.1648, 0.2048, 0.5143], ["Y", 0.3439, 0.5566, 0.1684], ["O", 0.0788, 0.7601, 0.8853], ["Y", 0.8438, 0.9419, 0.6363], ["Mg", 0.2193, 0.3171, 0.2679], ["O", 0.5187, 0.4874, 0.1205], ["Mg", 0.693, 0.732, 0.8713], ["O", 0.0113, 0.3089, 0.707], ["Mg", 0.9311, 0.7571, 0.7806], ["O", 0.5604, 0.8369, 0.815], ["Mg", 0.6166, 0.3065, 0.5059], ["Mg", 0.3032, 0.4136, 0.5913], ["Y", 0.2968, 0.0416, 0.6689], ["Y", 0.5206, 0.5679, 0.471], ["O", 0.3801, 0.621, 0.3523], ["O", 0.7693, 0.2913, 0.5709], ["O", 0.0859, 0.6856, 0.3611], ["O", 0.5761, 0.2168, 0.3635], ["O", 0.4207, 0.0858, 0.8103], ["Mg", 0.2342, 0.4771, 0.8677], ["Mg", 0.1071, 0.8717, 0.5608], ["O", 0.5914, 0.9345, 0.3041], ["O", 0.2391, 0.3297, 0.4341], ["Mg", 0.9562, 0.2564, 0.2921], ["Mg", 0.1302, 0.4599, 0.4205], ["O", 0.6824, 0.9238, 0.5428], ["O", 0.681, 0.4542, 0.4068], ["O", 0.4476, 0.6683, 0.6283], ["Mg", 0.1174, 0.4132, 0.0836], ["Mg", 0.5534, 0.0017, 0.7533], ["O", 0.2915, 0.8867, 0.97], ["Mg", 0.0017, 0.0501, 0.3944], ["Mg", 0.8552, 0.4509, 0.1027], ["Mg", 0.0068, 0.4724, 0.6625], ["O", 0.1782, 0.084, 0.838], ["O", 0.9542, 0.9162, 0.4852], ["O", 0.6539, 0.2431, 0.0918], ["O", 0.4635, 0.3877, 0.5247], ["Y", 0.4473, 0.7972, 0.3009], ["O", 0.1745, 0.4823, 0.2541], ["O", 0.9773, 0.4711, 0.4841], ["Mg", 0.0784, 0.6221, 0.2035], ["Mg", 0.9666, 0.5735, 0.9255], ["O", 0.8587, 0.7074, 0.931], ["Mg", 0.3516, 0.8019, 0.615], ["Mg", 0.2519, 0.9765, 0.3894], ["O", 0.8544, 0.1122, 0.6984], ["O", 0.2995, 0.6408, 0.8439], ["Y", 0.5545, 0.0478, 0.4743], ["Mg", 0.9377, 0.9721, 0.1636], ["O", 0.6097, 0.6913, 0.3092], ["O", 0.203, 0.6985, 0.1218], ["O", 0.3759, 0.0992, 0.4067], ["O", 0.8371, 0.5278, 0.6579], ["O", 0.3572, 0.4323, 0.7552], ["O", 0.6077, 0.5759, 0.8562], ["O", 0.2894, 0.1374, 0.0741], ["O", 0.0009, 0.5316, 0.0838], ["Mg", 0.8134, 0.1746, 0.1148], ["Mg", 0.4444, 0.5842, 0.776], ["Mg", 0.3195, 0.0524, 0.9357], ["O", 0.0081, 0.2102, 0.4498], ["Mg", 0.9942, 0.6383, 0.4892], ["O", 0.9123, 0.1883, 0.9691], ["Y", 0.4339, 0.0992, 0.2131], ["O", 0.9379, 0.9261, 0.8204], ["O", 0.8368, 0.4432, 0.9239], ["O", 0.0871, 0.272, 0.1788], ["O", 0.6453, 0.6889, 0.5301], ["O", 0.0779, 0.5348, 0.8026], ["Mg", 0.6926, 0.8072, 0.4125], ["Mg", 0.7936, 0.6728, 0.5916], ["O", 0.1974, 0.5499, 0.5512], ["Y", 0.0943, 0.1574, 0.027], ["Mg", 0.7356, 0.4806, 0.7823], ["Mg", 0.5831, 0.1411, 0.9705], ["Mg", 0.8126, 0.7104, 0.0932], ["Mg", 0.5951, 0.6385, 0.1434], ["Mg", 0.7466, 0.5901, 0.3265], ["Mg", 0.71, 0.2035, 0.7113], ["Y", 0.1905, 0.8847, 0.145], ["O", 0.9366, 0.7988, 0.1677]]}, "structure_after_r2scan": {"lattice_angstrom": [[11.814, 0.083, 0.046], [0.083, 11.819, -0.014], [0.046, -0.014, 11.297]], "sites_fractional": [["Y", 0.4598, 0.2697, 0.7562], ["O", 0.2656, 0.2361, 0.6591], ["Mg", 0.669, 0.3222, 0.2636], ["O", 0.9435, 0.112, 0.2318], ["Mg", 0.5815, 0.7958, 0.6446], ["Mg", 0.3495, 0.2974, 0.055], ["Y", 0.6042, 0.402, 0.9818], ["Mg", 0.1536, 0.6657, 0.7254], ["Mg", 0.6612, 0.9346, 0.142], ["O", 0.0221, 0.7304, 0.6262], ["O", 0.2814, 0.8217, 0.4584], ["O", 0.7786, 0.7747, 0.7165], ["Mg", 0.917, 0.2185, 0.5977], ["Mg", 0.411, 0.2728, 0.4042], ["O", 0.1063, 0.3097, 0.9351], ["Mg", 0.2298, 0.7356, 0.9451], ["O", 0.4394, 0.727, 0.1242], ["Y", 0.4808, 0.8491, 0.9831], ["O", 0.4538, 0.9354, 0.6105], ["Mg", 0.82, 0.4298, 0.5078], ["O", 0.6699, 0.0871, 0.8421], ["O", 0.8343, 0.33, 0.2235], ["O", 0.1625, 0.0409, 0.5191], ["Mg", 0.1457, 0.2382, 0.7828], ["O", 0.6587, 0.7823, 0.052], ["O", 0.786, 0.0146, 0.0735], ["Mg", 0.9439, 0.3123, 0.8747], ["O", 0.8423, 0.7, 0.4173], ["O", 0.0575, 0.9628, 0.0357], ["O", 0.7515, 0.5707, 0.1558], ["O", 0.3404, 0.9387, 0.2395], ["Mg", 0.1077, 0.9292, 0.8358], ["Mg", 0.8337, 0.0546, 0.8872], ["O", 0.4759, 0.2706, 0.9521], ["O", 0.6354, 0.3424, 0.7879], ["O", 0.3787, 0.2866, 0.2289], ["Mg", 0.2375, 0.6662, 0.4291], ["Mg", 0.9675, 0.8288, 0.9822], ["O", 0.1025, 0.9377, 0.2989], ["O", 0.5665, 0.1661, 0.6223], ["O", 0.2118, 0.8721, 0.6953], ["O", 0.2724, 0.4428, 0.0288], ["Mg", 0.9735, 0.8143, 0.3387], ["O", 0.5254, 0.0121, 0.0679], ["Mg", 0.1624, 0.2095, 0.5177], ["Y", 0.3436, 0.5633, 0.1602], ["O", 0.0838, 0.7611, 0.8757], ["Y", 0.8406, 0.939, 0.6362], ["Mg", 0.2277, 0.33, 0.2705], ["O", 0.5139, 0.4965, 0.115], ["Mg", 0.6957, 0.7328, 0.8685], ["O", 0.009, 0.3039, 0.7083], ["Mg", 0.9354, 0.7559, 0.7769], ["O", 0.5647, 0.8416, 0.8135], ["Mg", 0.6172, 0.3055, 0.512], ["Mg", 0.3058, 0.4125, 0.5935], ["Y", 0.2949, 0.0428, 0.6657], ["Y", 0.5182, 0.568, 0.4695], ["O", 0.3795, 0.6228, 0.3493], ["O", 0.7709, 0.2906, 0.5723], ["O", 0.0835, 0.6882, 0.3602], ["O", 0.5791, 0.2162, 0.3665], ["O", 0.4166, 0.0843, 0.8095], ["Mg", 0.2388, 0.4839, 0.8628], ["Mg", 0.108, 0.873, 0.5542], ["O", 0.5929, 0.9245, 0.31], ["O", 0.2401, 0.3327, 0.4406], ["Mg", 0.9659, 0.2629, 0.2958], ["Mg", 0.1346, 0.4641, 0.4266], ["O", 0.679, 0.9219, 0.5466], ["O", 0.6813, 0.453, 0.4066], ["O", 0.4453, 0.6714, 0.6246], ["Mg", 0.1167, 0.4116, 0.0787], ["Mg", 0.553, 0.0061, 0.7513], ["O", 0.2965, 0.8888, 0.9672], ["Mg", 0.0171, 0.0513, 0.3923], ["Mg", 0.8544, 0.4502, 0.1076], ["Mg", 0.0012, 0.4644, 0.6646], ["O", 0.1737, 0.0814, 0.834], ["O", 0.953, 0.9216, 0.4813], ["O", 0.6623, 0.2553, 0.0944], ["O", 0.465, 0.3881, 0.5245], ["Y", 0.4451, 0.7958, 0.3037], ["O", 0.185, 0.4917, 0.2595], ["O", 0.9802, 0.4712, 0.482], ["Mg", 0.0846, 0.6181, 0.2026], ["Mg", 0.9619, 0.5629, 0.9241], ["O", 0.8644, 0.701, 0.9313], ["Mg", 0.3488, 0.8037, 0.6169], ["Mg", 0.256, 0.9755, 0.3892], ["O", 0.8507, 0.1077, 0.7005], ["O", 0.2978, 0.6397, 0.8332], ["Y", 0.5549, 0.0466, 0.472], ["Mg", 0.927, 0.9734, 0.1529], ["O", 0.6043, 0.6876, 0.3088], ["O", 0.2004, 0.6998, 0.1134], ["O", 0.3775, 0.1001, 0.4089], ["O", 0.8364, 0.5243, 0.6564], ["O", 0.3647, 0.4315, 0.7582], ["O", 0.6105, 0.5786, 0.8527], ["O", 0.2812, 0.1369, 0.0757], ["O", 0.9995, 0.5281, 0.0885], ["Mg", 0.8161, 0.1809, 0.1183], ["Mg", 0.4468, 0.5838, 0.7733], ["Mg", 0.3094, 0.0523, 0.9327], ["O", 0.0083, 0.2085, 0.4532], ["Mg", 0.9879, 0.6381, 0.4863], ["O", 0.9112, 0.1821, 0.9706], ["Y", 0.4227, 0.1007, 0.2097], ["O", 0.9323, 0.9212, 0.8246], ["O", 0.8389, 0.4378, 0.9237], ["O", 0.0962, 0.2846, 0.1885], ["O", 0.6417, 0.6865, 0.5312], ["O", 0.0787, 0.5296, 0.8014], ["Mg", 0.6877, 0.8044, 0.4123], ["Mg", 0.7863, 0.6671, 0.5923], ["O", 0.2018, 0.5532, 0.5573], ["Y", 0.0838, 0.1543, 0.0485], ["Mg", 0.7341, 0.4769, 0.7824], ["Mg", 0.5931, 0.1424, 0.9825], ["Mg", 0.8081, 0.7103, 0.0942], ["Mg", 0.5923, 0.6412, 0.1374], ["Mg", 0.7405, 0.5904, 0.3266], ["Mg", 0.7091, 0.2011, 0.7148], ["Y", 0.194, 0.8828, 0.1435], ["O", 0.9231, 0.8067, 0.1658]]}, "notes_on_the_results": {"known_limit": "Against 12 measured cases on GaN and SiC, ten of this method's conduction edges were within about 0.8 eV, as often high as low. MgO's was about 3 eV too low, and that of an oxide of Al and Ti 1.5 eV too high. So a change in the barrier for electrons between insulators was no better than predicting none. "}, "run_times": ["r²SCAN and HSE06 on the channel's crystal in our DFT code (4 atoms): 11 s on 16 vCPUs (Intel Xeon).", "melt, quench and vibrations of the glass with PET-MAD, 6 runs (126 atoms): 1,035 to 3,420 s each on 4 vCPUs (AMD EPYC, Intel Xeon).", "r²SCAN relaxation of the glass in our DFT code, 6 runs (126 atoms): 81 to 481 s each on 16 vCPUs (AMD EPYC, Intel Xeon).", "levels of the glass in our DFT code, once with HSE06 and twice with dielectric-dependent PBE0, 6 runs (126 atoms): 301 to 694 s each on 16 vCPUs (AMD EPYC, Intel Xeon).", "melt and quench of the insulator on the channel with PET-MAD, 10 runs (303 atoms): 1,526 to 2,044 s each on 16 vCPUs (AMD EPYC).", "r²SCAN relaxation of the stack in our DFT code, 10 runs (393 atoms): 382 to 830 s each on 16 vCPUs (Intel Xeon)."]}